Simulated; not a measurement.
{"formula": "Zr2Co3Si5", "space_group": "Ibam", "property": "relaxed structure and formation energy", "method": {"name": "r²SCAN", "program": "dft", "known_error": "On magnetic metals in our tests, it missed measured formation enthalpies by 0.08 eV per atom and volumes by 2% on average. Its competing phases and elements may have used any of our builds. Put on one zero, their energies agreed within 0.13 meV per atom in nine of ten, but about one magnetic run in fifty ended in another state."}, "notes": ["A learned potential took the relaxation's first steps, and DFT finished it. No distortion of lower symmetry was looked for, except any that an order of spins or orbitals brings, so the crystal may be unstable against one.", "The hull is built from a list of measured and predicted phases of these elements, in the same method. Most of those were relaxed by a learned potential and then loosely by DFT, which in a few left the potential's cell as it was.", "In our tests the cohesive energies of 22 transition metals missed by 0.4 eV per atom on average, and a compound carries its elements' errors in proportion.", "The states at the Fermi level are averaged over about 0.1 eV.", "A label such as Co1 counts that element's sites, in the structure's order.", "The formation energy is relative to ω-Zr (lower in r²SCAN than its usual form), ferromagnetic fcc Co (lower in r²SCAN than its usual form) and diamond Si.", "Our list of phases has no other structure of this formula, so none was compared.", "r²SCAN puts the magnetic metals Cr, Fe and Co too low in energy beside many of their compounds, so one that has been made can seem unstable, most of all where that element is among its competing phases. In our tests, the formation energies of CoSb, Co₂P, Zr₂Co, HfCo₂, FeGe, FeSi and Cr₃Si lay about 0.1 to 0.2 eV per atom above measured ones, but those of Pt's alloys with Cr or Fe (CrPt₃, FePt, FePt₃ and Fe₃Pt) lay about as far below.", "r²SCAN can give a metal moments that are too large, or that the real one lacks, and can choose the wrong order."], "caution": "Some of these results are doubtful; see the notes after them.", "values": {"formation_energy_eV_per_atom": -0.701, "energy_above_hull_meV_per_atom": 0, "cohesive_energy_eV_per_atom": 5.59, "band_gap_eV": 0.0, "states_at_fermi_level_per_eV_per_atom": 0.27, "unenhanced_sommerfeld_coefficient_mJ_per_K2_per_mol_of_atoms": 0.64, "density_g_per_cm3": 6.11, "volume_Å3_per_atom": 13.58, "magnetic_order": "antiferromagnetic", "kind_of_order_is_decided_in_this_method": false, "net_moment_μB_per_formula_unit": 0.0, "dimensions_of_bonding": 3, "is_polar": false, "nearest_neighbours_Å": {"Co–Si": 2.16, "Zr–Si": 2.71}, "neighbours": {"Zr": "10 Si at 2.71 to 3.03 Å, 7 Co at 2.83 to 3.21 Å and 2 Zr at 3.68 Å", "Co1": "6 Si (4 at 2.29 and 2 at 2.44 Å), 2 Co at 2.73 Å and 4 Zr at 3.21 Å", "Co2": "5 Si (1 at 2.16, 2 at 2.23 and 2 at 2.26 Å) and 5 Zr at 2.83 to 3.19 Å", "Si1": "4 Co at 2.26 Å, 4 Si (2 at 2.73 and 2 at 2.88 Å) and 4 Zr at 2.93 Å", "Si2": "3 Co (2 at 2.23 and 1 at 2.44 Å), 4 Si (2 at 2.45 and 2 at 2.73 Å) and 4 Zr (2 at 2.92 and 2 at 3.03 Å) [1 more Si at 2.88 Å]", "Si3": "3 Co (1 at 2.16 and 2 at 2.29 Å), 2 Si at 2.45 Å and 4 Zr (1 at 2.71, 1 at 2.89 and 2 at 2.94 Å)"}, "lowest_mixture_of_other_formulas": [{"formula": "ZrCo2Si2", "space_group": "I4/mmm", "share_of_atoms": 0.5, "formation_energy_eV_per_atom": -0.744, "structure_is_from": "the Materials Project"}, {"formula": "CoSi2", "space_group": "Fm-3m", "share_of_atoms": 0.3, "formation_energy_eV_per_atom": -0.401, "structure_is_from": "the Materials Project"}, {"formula": "ZrSi", "space_group": "Cmcm", "share_of_atoms": 0.2, "formation_energy_eV_per_atom": -0.98, "structure_is_from": "the Materials Project"}], "energy_above_that_mixture_meV_per_atom": -12}, "structure": {"cell": {"a": 9.332, "b": 10.652, "c": 5.463}, "sites": [["Zr", "8j", 0.2301, 0.3642, 0], ["Co", "4a", 0, 0, 0.25], ["Co", "8j", 0.112, 0.6376, 0], ["Si", "4b", 0.5, 0, 0.25], ["Si", "8g", 0, 0.2293, 0.25], ["Si", "8j", 0.16, 0.1002, 0]], "relaxed_in": "r²SCAN", "before_relaxation": {"source": "a calculated one from the Alexandria database", "space_group": "Ibam", "cell": {"a": 9.357, "b": 10.768, "c": 5.503}, "sites": [["Zr", "8j", 0.2306, 0.3636, 0], ["Co", "4a", 0, 0, 0.25], ["Co", "8j", 0.1096, 0.638, 0], ["Si", "4b", 0.5, 0, 0.25], ["Si", "8g", 0, 0.2271, 0.25], ["Si", "8j", 0.1617, 0.0996, 0]]}}, "notes_on_the_results": {"notes": ["The relaxed crystal is itself among the listed phases, one from Alexandria.", "The magnetic order is undecided, since the lowest states are too close to rank with confidence.", "It has no gap, as the valence and conduction bands overlap, by at least 0.54 eV."]}, "run_times": {"relaxation_and_ground_state": ["The learned potential PET-OMat, first guess at the structure, which DFT may not use (20 atoms): 10 s on 4 vCPUs (Intel Xeon).", "r²SCAN single point, 6 runs: from 12 s (20 atoms, 45 k-points, spin-polarised) to 3.1 min (40 atoms, 180 k-points, spin-polarised) on 4 vCPUs (Intel Xeon), summing to 6.2 min.", "r²SCAN single point (40 atoms, 72 k-points, spin-polarised, light settings): 28 s on 16 vCPUs (AMD EPYC).", "r²SCAN single point (20 atoms, 360 k-points, spin-polarised): 3 s on one H100 GPU.", "r²SCAN relaxation (20 atoms, 144 k-points, spin-polarised, 5 steps): 2.0 min on 4 vCPUs (Intel Xeon Platinum 8375C).", "r²SCAN single point, 3 runs (spin-polarised, light settings): from 2.1 min (40 atoms, 72 k-points) to 13 min (20 atoms, 144 k-points) on 4 vCPUs (Intel Xeon), summing to 23 min.", "r²SCAN single point (40 atoms, 72 k-points, spin-polarised, light settings): 23 s on one H100 GPU.", "r²SCAN single point (80 atoms, 36 k-points, spin-polarised, light settings): 5.5 min on 16 vCPUs (AMD EPYC).", "r²SCAN single point with band energies, 3 runs (40 atoms, 180 k-points, spin-polarised): from 52 s (bands at 26 k-points) to 2.3 min (bands at 104 k-points) on 16 vCPUs (AMD EPYC), summing to 4.1 min.", "Together these used 4.8 vCPU-hours and 27 s of an H100."]}}